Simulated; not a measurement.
{"formula": "LaNbNi2Sn2", "space_group": "Pmn2_1", "property": "spin–orbit splittings at the band edges", "method": {"name": "r²SCAN with spin–orbit coupling", "program": "dft", "known_error": "In our tests on 11 semiconductors with no atom heavier than tellurium, r²SCAN's split-off energies were typically 5% under the measured ones (in Carrier and Wei, arXiv:cond-mat/0403409), while its gaps are usually too narrow, and its spin splittings have had only one test against measurement (Sakano et al., arXiv:1205.3005)."}, "notes": ["The bands, and so the gap, were made self-consistent with spin–orbit coupling, with no atom moved.", "Coordinates of k are in the reciprocal axes of the conventional cell.", "The remaining notes are on the crystal's structure and ground state.", "In an intermetallic compound, boride, carbide or silicide of a transition metal, the gap in r²SCAN can be too wide as well as too narrow."], "structure": {"cell": {"a": 4.368, "b": 9.066, "c": 6.343}, "sites": [["La", "2a", 0, 0.1169, 0], ["Nb", "2a", 0, 0.6178, 0.0029], ["Ni", "2a", 0, 0.3944, 0.2609], ["Ni", "2a", 0, 0.831, 0.2246], ["Sn", "2a", 0, 0.1569, 0.497], ["Sn", "2a", 0, 0.6123, 0.5137]], "relaxed_in": "r²SCAN", "starting_structure": "a calculated one from the Open Quantum Materials Database"}, "values": {"r²SCAN_gap_without_the_coupling_eV": 0.31, "r²SCAN_gap_with_the_coupling_eV": 0.28, "valence_top_at": "near k = (0.17, 0.5, 0)", "conduction_bottom_at": "near k = (0.44, 0, 0)", "valence_spin_splitting_meV": 47, "conduction_spin_splitting_meV": 25}, "ground_state": {"method": "r²SCAN", "program": "dft", "energy_above_hull_meV_per_atom": 52, "magnetic_order": "none"}, "notes_on_the_results": {"notes": ["Without the coupling, neither edge is a threefold level that lies clear of the other bands, so no split-off energy is given.", "Spins at the valence edge: the band's two branches lie 47 meV apart, with their spins along [0 1 0]. The edge is a valley away from the k-points at which time reversal makes them meet, so it has no linear coefficient.", "Spins at the conduction edge: the band's two branches lie 25 meV apart. The edge lies 0.090 Å⁻¹ from the zone-boundary point k = (0.5, 0, 0), where time reversal makes them meet, and 51 meV lower than the band there. That is more than the splitting, so the edge has been moved by something else, and no linear coefficient describes it."]}, "run_times": {"this_property": ["r²SCAN+SOC single point with band energies (12 atoms, 60 k-points, with a search for the band edges over many further k-points): 1.8 min on 16 vCPUs (Intel Xeon)."]}}